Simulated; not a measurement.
{"formula": "K3AcNb2O8", "space_group": "P-3m1", "property": "effective masses", "method": {"name": "r²SCAN without spin–orbit coupling or phonons, as the bare bands' conductivity masses, averaged over each edge's carriers at 300 K", "program": "The DFT code and BoltzTraP2 26.3.1"}, "notes": ["A carrier's mass is the harmonic mean over directions.", "The distance to the next band is the least at one k-point, among the states within 0.1 eV of the edge.", "The remaining notes are on the crystal's structure and ground state.", "In a wide-gap oxide of Ti, V, Nb, Ta, Mo or W, the gap in r²SCAN is typically 0 to 15% below the measured edge of absorption, by our tests."], "caution": "Some of these results are doubtful; see the notes after them.", "structure": {"cell": {"a": 6.358, "c": 7.822}, "sites": [["K", "1a", 0, 0, 0], ["K", "2d", "1/3", "2/3", 0.3299], ["Ac", "1b", 0, 0, 0.5], ["Nb", "2d", "1/3", "2/3", 0.7861], ["O", "2d", "1/3", "2/3", 0.0152], ["O", "6i", 0.1759, 0.8241, 0.6961]], "relaxed_in": "r²SCAN", "starting_structure": "a calculated one from the Alexandria database"}, "values": {"electron_mass_mₑ": 0.58, "electron_masses_by_direction_mₑ": {"in the ab plane": 0.53, "along c": 0.72}, "electron_density_of_states_mass_mₑ": 0.58, "effective_density_of_conduction_states_at_300_K_per_cm3": 1.1e+19, "conduction_bottom_at": "Γ", "distance_to_the_next_conduction_band_eV": 0.32, "hole_mass_mₑ": 7.6, "hole_masses_by_direction_mₑ": {"in the ab plane": 12, "along c": 4.3}, "hole_density_of_states_mass_mₑ": 13, "effective_density_of_valence_states_at_300_K_per_cm3": 1.2e+21, "valence_top_at": "M", "distance_to_the_next_valence_band_eV": 0.0}, "ground_state": {"method": "r²SCAN", "program": "dft", "energy_above_hull_meV_per_atom": 62, "magnetic_order": "none"}, "notes_on_the_results": {"on_the_method": {"known_error": "We have no test on bands as narrow as its holes', whose masses depend strongly on the functional, and whose real carriers often hop as small polarons, while in our tests the electrons' masses of 12 semiconductors were 8% off HSE06's."}}, "run_times": {"this_property": ["r²SCAN single point with band energies, 2 runs (14 atoms, 36 k-points): 14 s (bands at 31 k-points) and 23 s (bands at 50 k-points) on 4 vCPUs (Intel Xeon).", "r²SCAN single point with band energies, 3 runs (14 atoms, 36 k-points): from 8 s (bands at 180 k-points) to 43 s (bands at 320 k-points) on 16 vCPUs, summing to 77 s.", "BoltzTraP2, band interpolation and Boltzmann transport (14 atoms, 11 bands, 221 irreducible k-points): 5 s on 4 vCPUs (AMD EPYC).", "Together these used 23 vCPU-minutes."]}}